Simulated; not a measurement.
{"formula": "RhAs2", "space_group": "P2_1/c", "property": "electronic permittivity and Born charges", "method": {"name": "HSE06 perturbation theory, with the ions held, on the structure from r²SCAN", "program": "our DFT code", "known_error": "In our tests of HSE06 on 19 crystals without moments, the electronic permittivity was typically 2% from the measured one, and at worst 35% too low."}, "notes": ["The structure's stability wasn't tested in HSE06."], "caution": "Some of these results are doubtful; see the notes after them.", "values": {"electronic_permittivity": null, "refractive_index": null, "principal_refractive_indices": null, "birefringence": null, "reflectance_below_the_gap": null, "electronic_polarisability_Å3_per_formula_unit": null, "electronic_permittivity_tensor": null, "born_charges_e": null}, "structure": {"cell": {"a": 6.092, "b": 6.106, "c": 6.178, "beta": 114.17}, "sites": [["Rh", "4e", 0.2278, 0.0009, 0.2114], ["As", "4e", 0.1614, 0.1291, 0.8182], ["As", "4e", 0.3434, 0.6274, 0.1311]], "relaxed_in": "r²SCAN", "starting_structure": "a calculated one from the Materials Project"}, "ground_state": {"method": "r²SCAN", "program": "our DFT code", "energy_above_hull_meV_per_atom": 0, "magnetic_order": "none"}, "notes_on_the_results": {"notes": ["The numbers that follow are only as calculated, and are too unsure to count as results. The response to a field didn't converge with the k-points of our usual mesh, and no finer one was run.", "Electronic permittivity ε∞, with the ions held: 20.22 along b, and from 19.03 to 19.27 in the plane of a and c, with a mean of 19.51. Well below the gap and above the vibrations, the mean gives a refractive index of 4.417, and the birefringence is 0.135.", "Born charges in e, as means over directions: Rh −4.78 (principal values −5.65, −5.01 and −3.66), As1 +2.63 (principal values +1.86, +2.85 and +3.17), As2 +2.15 (principal values +1.27, +2.39 and +2.79).", "Where the gap without exact exchange is narrow or closed, as it is here, HSE06's electronic permittivity can be far off.", "The remaining notes are on the crystal's structure and ground state.", "An estimate puts this formula's other structure higher. It rests on a stored DFT result in ABINIT's r²SCAN, shifted by a fit to the scale of our DFT code's r²SCAN. Only the shift depends on a structure that a learned potential relaxed.", "In r²SCAN, a gap as narrow as this crystal's is often half the real one, or less."]}, "run_times": {"this_property": ["Our DFT code, HSE06 single point (12 atoms, 40 k-points): 25 s on 16 vCPUs (AMD EPYC).", "Our DFT code, HSE06 DFPT permittivity and Born charges with their ground state (12 atoms, 40 k-points): 19 min on 16 vCPUs (AMD EPYC).", "Together these used 5.2 vCPU-hours."]}}